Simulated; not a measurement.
{"formula": "C14H12CdN8S2", "space_group": "C2/c", "property": "relaxed structure and formation energy", "method": {"name": "r²SCAN+rVV10", "program": "dft", "known_error": "On molecular and organic crystals with hydrogen in our tests, none with a Hubbard U, it put 14 formation energies 0.1 eV per atom below their measured enthalpies, and made volumes 5% too small, on average. Its competing phases and elements may have used any of our builds. Put on one zero, their energies agreed within 0.13 meV per atom in nine of ten, but about one magnetic run in fifty ended in another state."}, "notes": ["The hull is built from a list of measured and predicted phases of these elements, in the same method. Most of those were relaxed by a learned potential and then loosely by DFT, which in a few left the potential's cell as it was.", "The formation energy leaves out zero-point energy, which matters with so much hydrogen.", "An organic compound can lie far above the hull and still keep, since its bonds change only over high barriers.", "The groups are judged by their atoms' distances, and leave out bonds to metals.", "A label such as C1 counts that element's sites, in the structure's order.", "The formation energy is relative to hcp Cd, graphite, N₂ molecules, H₂ molecules and orthorhombic S₈.", "Our list of phases has no other structure of this formula, so none was compared.", "The gap in r²SCAN+rVV10 is typically 20 to 30% too narrow, by our tests."], "values": {"formation_energy_eV_per_atom": 0.015, "energy_above_hull_meV_per_atom": 236, "cohesive_energy_eV_per_atom": 4.9, "band_gap_eV": 3.78, "gap_is_direct": false, "least_direct_gap_eV": 3.82, "density_g_per_cm3": 1.89, "volume_Å3_per_atom": 11.14, "magnetic_order": "none", "covalent_groups_of_non_metals_per_formula_unit": {"C12H12N6": 1, "CNS": 2}, "dimensions_of_bonding": 3, "is_polar": false, "nearest_neighbours_Å": {"C–H": 1.08, "C–N": 1.17, "C–C": 1.39, "C–S": 1.63, "Cd–N": 2.29}, "neighbours": {"Cd": "4 N (2 at 2.29 and 2 at 2.32 Å) and 2 S at 2.74 Å [CdN₄S₂ octahedron]", "C1": "3 C (2 at 1.39 and 1 at 1.50 Å)", "C2 and C4": "1 H at 1.09 Å and 2 C at 1.39 Å (C–C–C 120°)", "C3": "2 H at 1.09 Å (109° apart), 1 N at 1.47 Å and 1 C at 1.50 Å (N–C–C 111°)", "C5 and C6": "1 H at 1.08 Å and 2 N at 1.32 to 1.35 Å (N–C–N 109 to 114°)", "C7": "1 N at 1.17 Å and 1 S at 1.63 Å (N–C–S 179°)", "N1": "1 C at 1.32 Å and 1 N at 1.36 Å (C–N–N 103°)", "N2": "2 C at 1.34 and 1.47 Å and 1 N at 1.36 Å", "N3": "2 C at 1.33 and 1.35 Å (104° apart) and 1 Cd at 2.32 Å", "N4": "1 C at 1.17 Å and 1 Cd at 2.29 Å (C–N–Cd 151°)", "H1, H2, H3, H4, H5 and H6": "1 C at 1.08 to 1.09 Å", "S": "1 C at 1.63 Å and 1 Cd at 2.74 Å (C–S–Cd 98°)"}, "lowest_mixture_of_other_formulas": [{"formula": "C3H6N6", "space_group": "P2_1/c", "share_of_atoms": 0.451, "formation_energy_eV_per_atom": -0.23}, {"formula": "C", "share_of_atoms": 0.288}, {"formula": "(NH4)2S", "space_group": "Fm-3m", "share_of_atoms": 0.173, "formation_energy_eV_per_atom": -0.377, "structure_is_from": "OQMD"}, {"formula": "CdS", "space_group": "P6_3mc", "share_of_atoms": 0.054, "formation_energy_eV_per_atom": -0.786, "structure_is_from": "the Materials Project"}, {"formula": "(NH4)2S5", "space_group": "P2_1/c", "share_of_atoms": 0.034, "formation_energy_eV_per_atom": -0.3, "structure_is_from": "the Materials Project"}], "energy_above_that_mixture_meV_per_atom": 236}, "structure": {"cell": {"a": 22.763, "b": 9.364, "c": 7.83, "beta": 98.79}, "sites": [["Cd", "4c", 0.25, 0.25, 0], ["C", "8f", 0.0216, 0.1362, 0.4726], ["C", "8f", 0.0313, 0.12, 0.9606], ["C", "8f", 0.0463, 0.2829, 0.4515], ["C", "8f", 0.0527, 0.0154, 0.4329], ["C", "8f", 0.1371, 0.4389, 0.804], ["C", "8f", 0.1369, 0.2404, 0.6755], ["C", "8f", 0.2144, 0.0797, 0.3493], ["N", "8f", 0.0906, 0.4472, 0.6811], ["N", "8f", 0.0912, 0.3191, 0.6003], ["N", "8f", 0.1668, 0.3134, 0.8059], ["N", "8f", 0.2406, 0.0138, 0.9263], ["H", "8f", 0.0121, 0.3651, 0.4459], ["H", "8f", 0.0557, 0.2139, 0.9304], ["H", "8f", 0.0673, 0.2895, 0.3352], ["H", "8f", 0.0934, 0.0276, 0.3779], ["H", "8f", 0.1511, 0.4755, 0.3931], ["H", "8f", 0.1473, 0.1342, 0.6356], ["S", "8f", 0.1774, 0.2103, 0.2451]], "relaxed_in": "r²SCAN+rVV10", "before_relaxation": {"source": "a measured one from the Crystallography Open Database", "space_group": "C2/c", "cell": {"a": 22.749, "b": 9.587, "c": 7.948, "beta": 99.79}, "sites": [["Cd", "4c", 0.25, 0.25, 0], ["C", "8f", 0.022, 0.1336, 0.4757], ["C", "8f", 0.032, 0.1161, 0.9664], ["C", "8f", 0.0465, 0.2774, 0.4558], ["C", "8f", 0.0533, 0.0159, 0.4427], ["C", "8f", 0.1314, 0.431, 0.8179], ["C", "8f", 0.1383, 0.2494, 0.6811], ["C", "8f", 0.213, 0.0789, 0.3469], ["N", "8f", 0.0846, 0.436, 0.6949], ["N", "8f", 0.09, 0.3166, 0.608], ["N", "8f", 0.1655, 0.3185, 0.8157], ["N", "8f", 0.2316, 0.0221, 0.9131], ["H", "8f", 0.0134, 0.3457, 0.4386], ["H", "8f", 0.0543, 0.1954, 0.9432], ["H", "8f", 0.0661, 0.2797, 0.3537], ["H", "8f", 0.0902, 0.0262, 0.403], ["H", "8f", 0.14, 0.4979, 0.4017], ["H", "8f", 0.1516, 0.1631, 0.6423], ["S", "8f", 0.1845, 0.2243, 0.2575]]}}, "measured": ["Measured at 193 K: a = 22.749 Å, b = 9.587 Å, c = 7.948 Å and β = 99.79° (Acta Crystallographica C, 2006; COD 2014418). The relaxed volume is 3.4% smaller. In the measured cell, the relaxed fractional coordinates put every atom but H within 0.23 Å of its measured place, and every H within 0.35 Å. A measured place of H is often rough, above all where it was found with X-rays, which hardly see H and put it too near the atom that it is bonded to. One C atom's nearest N in the measured crystal lies at 1.15 Å, and in the relaxed one those two lie 1.17 Å apart. Either the calculation or the measurement may be at fault, since published coordinates are often much less sure than the cell."], "notes_on_the_results": {"notes": ["DFT reaches this structure both by itself and after a learned potential has taken the relaxation's first steps. No distortion of lower symmetry was looked for, except any that an order of spins or orbitals brings, so the crystal may be unstable against one.", "No moments survive from a start with parallel spins.", "The band gap is indirect, from a point near k = (0.67, 0, −0.4) to the zone-boundary point k = (0.5, 0.5, 0). The least direct gap lies at Γ. Here k is in the reciprocal axes of the conventional cell."]}, "run_times": {"relaxation_and_ground_state": ["The learned potential PET-MAD, first guess at the structure, which DFT may not use (74 atoms): 52 s on 4 vCPUs (Intel Xeon).", "r²SCAN+rVV10 single point, 3 runs (74 atoms): from 9 s (15 k-points, spin-polarised) to 11 s (60 k-points) on 16 vCPUs (AMD EPYC), summing to 30 s.", "r²SCAN+rVV10 relaxation, 3 runs (74 atoms): from 27 s (15 k-points, 13 steps) to 70 s (9 k-points, 9 steps) on 16 vCPUs, summing to 2.2 min.", "r²SCAN+rVV10 single point with band energies, 2 runs (74 atoms, 15 k-points): 21 s (bands at 59 k-points) and 24 s (bands at 55 k-points) on 16 vCPUs (AMD EPYC).", "Together these used 58 vCPU-minutes."]}}